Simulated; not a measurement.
{"what": "the Si 2p XPS line at a defect", "defect": "interstitial H", "place": "8.2 Å into the Si from interface 2, Si(001) under Si₄O₅N₂", "stack": "Si₄O₅N₂ on Si(001)", "series": ["XPS lines: interstitial H in a stack of Si₄O₅N₂ on Si(001), by its depth at interface 2, Si(001) under Si₄O₅N₂"], "model": "The clean cell has 236 atoms and is 11.5 × 11.5 Å in the plane. It repeats 18 Å of Si and 11 Å of amorphous Si₄O₅N₂, with no vacuum. In the plane the Si has r²SCAN's lattice constant (a = 5.444 Å). The film is one small, fully bonded network of about 2.4 g/cm³, which stands in for the glass. The channel's atoms with one, two and three bonds to O or N number 4, 4 and 1 at interface 1, and 4, 5 and 3 at interface 2. The cell is one of 48 networks that were annealed by switching bonds under a model of springs, with six H atoms on chosen sorts of site. The learned potential PET-MAD relaxed the lowest, and r²SCAN chose among eight for a low energy, a clean gap, a small field in the channel and a usual density. The cell was aged until 47 anneals and pushes with PET-MAD proposed nothing that r²SCAN put 0.01 eV lower. r²SCAN then relaxed its atoms and its period. A real interface has many local structures, and this is only one.", "method": "XPS binding energies by ΔSCF in VASP 6.6.1, with plane waves to 420 eV and PAW potentials, in the screened hybrid HSE06, the meta-GGA r²SCAN and the GGA PBEsol, each self-consistent. A binding energy is the total energy with one core electron taken from one atom, less the ground state's, with the atoms held. The valence electrons relax about the hole. The hole is spherical and has no spin, and the other core electrons are frozen, so there are no multiplets, spin–orbit splittings, satellites or widths. The structures were relaxed beforehand in our DFT code's HSE06. The runs have the one k-point (¼, ¼, ¼). The electron leaves the cell, and the hole's periodic images are removed by this study's own solution of Komsa and Pasquarello's model, with the layers' calculated optical permittivities. That leaves a lone hole at its nearest interface, with the thick layer on each side going on for ever, and with any layer of under 8.5 Å between them as it is. No layer has free carriers. The defect has the lowest form that a search found near its site, from starts that were built by rule or proposed by learned potentials. It's named as it was built, and its bonds show what it became. Only a few of the added and near atoms have a hole. Most near ones were picked for a bond to an added atom or for the largest change of their potential in our DFT code, so they aren't typical. Each charge has the spin that a search for lower electronic states found in our DFT code, and keeps it with the hole. Of the charges that stayed at the defect, those given are up to three that HSE06 has lowest as the Fermi level crosses the gap of Si, with the one at its top, and the neutral one of a bare O vacancy. None under −4 was tried, and those over +4 only for some impurities and added protons. The defect's own images are removed by that model too, with static permittivities, and its cell is lined up with the clean stack at the far atoms. The PAW files are H, N, O and Si_GW. VASP's warning from BRMIX comes once, as a charged cell's run starts from neutral atoms' densities, and is harmless there. Where mixing didn't settle, a run went on by direct minimisation, and any error from FEXCP is that first try's.", "known_errors": "Against measurements, this study's HSE06 values (r²SCAN's at metals) were off on average by 0.32 eV (28.4%) in 55 shifts of atoms at interfaces or defects (with the right sign in 50 of the 51 of 0.3 eV or more), 0.33 eV (12.1%) in 16 shifts between layers (with the right sign in 16 of the 16 of 0.3 eV or more) and 0.42 eV (42% of a typical shift of 1 eV) in 38 lines counted from another element's or from a metal's Fermi level. Our marks are 25% with nine right signs in ten for each of the first two groups, and 0.5 eV for the third. By those, the first misses. Without GeO₂'s values, whose miss led us to change Ge's PAW file, the first group was 0.29 eV (26.6%) off, and the first misses. 49 more measured values have no calculated one. A measured peak's assignment to a bonding is itself often inferred, and some were measured on another shell, as Ga's and Ge's 3d. Of the shifts in the first two groups, Si's 36 were 0.20 eV (10.8%) off. As a test of the frozen core, HSE06's shifts between gas molecules were set against all-electron ΔSCF in PySCF: Si 2p was, on average over 5 shifts, 0.26 eV (12%) too large. In r²SCAN, a cell of twice the area moved six shifts in three clean stacks by up to 0.04 eV (4% of a shift of 1 eV), and a 4 × 4 mesh of k-points by up to 0.01. A shift between two layers includes this model's interface dipole. Its error can only be judged from the band offsets, which have the functional's own error too. Over this study's defects the size checks average 0.02, 0.03 and 0.07 eV at charges 0, ±1 and ±2 (about 9, 3 and 6% of the initial-state changes), though far-reaching forms have none. At ±3 and ±4, where few have one, the correction for the defect's images averages 0.4 eV (25%). No higher charge has one, so those are the least sure. ", "notes": ["No value is given where the hole pulls an empty level under the filled ones, and draws electrons into it, which sudden photoemission need not do. That is so in r²SCAN and PBEsol for Si56 in charge +1 and Si53 in charge +1."], "conventions": "A shift is positive where the binding energy is higher, and counts from a layer's mean line in the clean stack: Si 2p from that of the Si. A mean line is that of the layer's regular inner atoms, with their mean initial state and the mean screening of up to three of them. A shift's initial-state part is that of the core's Kohn–Sham level in the ground state, and its final-state part is the rest, which comes from how the hole is screened. Each binding energy is calculated as a difference from the same line in a gas, and put on an absolute scale by the measured Si 2p at 107.3 eV in SiH₄ (as given in Ozaki, arXiv:1607.05544, 2016). A shift uses no measured value. The valence edge of Si is its bulk's, at the layer's middle in the clean stack, in each functional's own bands, and a crystal's includes spin–orbit coupling. Its distance from this cell's last filled level is our DFT code's, with r²SCAN's for PBEsol. A measurement from the Fermi level is higher by that level's height over the edge. An IAO charge is an atom's charge in our DFT code's intrinsic atomic orbitals, in HSE06, without the hole. Atoms keep their numbers in the clean stack. A depth counts from the plane that divides two layers, which an interface's own atoms can lie on either side of. Both interfaces are Si(001) under Si₄O₅N₂. Added atoms follow the last. A change is an atom's binding energy with the defect, less its own in the clean stack. Places in Å count from the defect's centre, with z across the layers. A size check is what a cell of twice the area, relaxed again, would add to a line's initial-state part, going by the potential at that atom in our DFT code's HSE06. The values don't include it.", "mean_lines_of_the_clean_stack": [{"line": "Si 2p", "layer": "Si", "inner_atoms": 81, "of_which_a_hole_counts_in_the_mean": 1, "shift_eV": "the zero", "Si 2p binding energy from the valence edge of Si, eV": {"HSE06": 99.16, "r²SCAN": 99.3, "PBEsol": 99.62}, "standard_deviation_of_their_initial_state_shifts_in_PBEsol_eV": 0.12, "slope_of_the_layer's_initial_state_shifts_along_z_in_PBEsol_eV_per_nm": 0.03, "part of the line that is screening by the other layers, in the continuum model, eV": 0.02}, {"line": "Si 2p", "layer": "amorphous Si₄O₅N₂", "inner_atoms": 14, "of_which_a_hole_counts_in_the_mean": 3, "shift_eV": {"HSE06": 3.64, "r²SCAN": 3.76, "PBEsol": 3.39}, "Si 2p binding energy from the valence edge of Si, eV": {"HSE06": 102.8, "r²SCAN": 103.06, "PBEsol": 103.01}, "standard_deviation_of_their_initial_state_shifts_in_PBEsol_eV": 0.24, "slope_of_the_layer's_initial_state_shifts_along_z_in_PBEsol_eV_per_nm": -0.26, "part of the line that is screening by the other layers, in the continuum model, eV": -0.2}], "the_same_atoms_in_the_clean_stack": [{"atom": "Si56", "place": "8.9 Å into the Si from interface 2", "bonds_angstrom": {"Si47": 2.361, "Si64": 2.369, "Si65": 2.374, "Si53": 2.379}, "iao_charge": 0.0, "Si 2p shift, eV": {"HSE06": 0.07, "r²SCAN": 0.07, "PBEsol": 0.07}, "parts_of_PBEsol's_shift_eV": {"initial_state": 0.08, "final_state": -0.01}}, {"atom": "Si53", "place": "7.5 Å into the Si from interface 2", "bonds_angstrom": {"Si62": 2.352, "Si44": 2.364, "Si43": 2.37, "Si56": 2.379}, "iao_charge": 0.0, "Si 2p shift, eV": {"HSE06": 0.05, "r²SCAN": 0.05, "PBEsol": 0.05}, "parts_of_PBEsol's_shift_eV": {"initial_state": 0.05, "final_state": 0.0}}], "with_the_defect": [{"charge": "+1", "net_spin_moment_mu_B": 0, "Fermi levels at which our DFT code's HSE06 has it lowest of the charges that stayed at the defect, in eV over the valence edge of Si where that layer comes nearest, in a gap of 1.13 eV": [0.0, 0.83], "place": "8.0 Å into the Si from interface 2", "new_bonds_angstrom": {"Si53–H237": 1.61, "Si56–H237": 1.6}, "broken_bonds_angstrom": {"Si53–Si56": 3.17}, "atoms_with_a_hole": [{"atom": "Si56", "which": "bonded to the added H", "place": "8.8 Å into the Si from interface 1", "bonds_angstrom": {"H237": 1.605, "Si47": 2.344, "Si64": 2.347, "Si65": 2.351}, "iao_charge": 0.22, "Si 2p shift, eV": {"HSE06": 1.17}, "change_eV": {"HSE06": 1.1}, "size_check_eV": 0.01}, {"atom": "Si53", "which": "bonded to the added H", "place": "7.3 Å into the Si from interface 2", "bonds_angstrom": {"H237": 1.606, "Si62": 2.325, "Si44": 2.346, "Si43": 2.353}, "iao_charge": 0.22, "Si 2p shift, eV": {"HSE06": 1.13}, "change_eV": {"HSE06": 1.08}, "size_check_eV": 0.02}], "near_atoms_angstrom": {"H237": [0.0, 0.0, 0.0], "Si56": [1.13, 0.01, 1.14], "Si53": [-1.44, 0.0, -0.71], "Si47": [2.85, 0.0, -0.46], "Si43": [-1.17, -1.99, -1.93], "Si44": [-1.18, 1.96, -1.96], "Si64": [0.86, -2.0, 2.33], "Si65": [0.86, 2.03, 2.31], "Si62": [-3.04, 0.0, 0.97], "Si28": [0.83, -1.92, -3.17], "Si29": [0.81, 1.86, -3.22], "Si38": [2.74, 1.92, -1.83], "Si37": [2.75, -1.96, -1.78], "Si54": [-1.1, -3.84, -0.45], "Si52": [-1.11, 3.86, -0.51], "Si55": [0.82, 3.87, 0.87], "Si57": [0.83, -3.86, 0.92]}, "PBEsol's initial-state changes of the near atoms' lines, with no hole, eV": {"Si56 2p": 0.9, "Si53 2p": 0.89, "Si47 2p": 0.35, "Si43 2p": 0.35, "Si44 2p": 0.35, "Si64 2p": 0.36, "Si65 2p": 0.36, "Si62 2p": 0.38, "Si28 2p": 0.32, "Si29 2p": 0.32, "Si38 2p": 0.31, "Si37 2p": 0.3, "Si54 2p": 0.3, "Si52 2p": 0.29, "Si55 2p": 0.3, "Si57 2p": 0.3}}, {"charge": "−1", "net_spin_moment_mu_B": 0, "Fermi levels at which our DFT code's HSE06 has it lowest of the charges that stayed at the defect, in eV over the valence edge of Si where that layer comes nearest, in a gap of 1.13 eV": [0.84, 1.13], "place": "7.9 Å into the Si from interface 1", "new_bonds_angstrom": {"Si56–H237": 1.67}, "atoms_with_a_hole": [{"atom": "Si56", "which": "bonded to the added H", "place": "8.8 Å into the Si from interface 1", "bonds_angstrom": {"H237": 1.674, "Si64": 2.347, "Si65": 2.351, "Si53": 2.366, "Si47": 2.537}, "iao_charge": 0.08, "Si 2p shift, eV": {"HSE06": -0.43, "r²SCAN": -0.42, "PBEsol": -0.38}, "parts_of_PBEsol's_shift_eV": {"initial_state": -0.38, "final_state": 0.0}, "change_eV": {"HSE06": -0.5, "r²SCAN": -0.49, "PBEsol": -0.45}, "parts_of_PBEsol's_change_eV": {"initial_state": -0.46, "final_state": 0.01}, "size_check_eV": 0.02}, {"atom": "Si53", "which": "2.6 Å from the defect's centre", "place": "7.5 Å into the Si from interface 2", "bonds_angstrom": {"Si62": 2.344, "Si44": 2.346, "Si43": 2.352, "Si56": 2.366}, "iao_charge": -0.02, "Si 2p shift, eV": {"HSE06": -0.57, "r²SCAN": -0.56, "PBEsol": -0.48}, "parts_of_PBEsol's_shift_eV": {"initial_state": -0.44, "final_state": -0.04}, "change_eV": {"HSE06": -0.62, "r²SCAN": -0.6, "PBEsol": -0.53}, "parts_of_PBEsol's_change_eV": {"initial_state": -0.49, "final_state": -0.04}, "size_check_eV": 0.01}], "near_atoms_angstrom": {"H237": [0.0, 0.0, 0.0], "Si56": [1.39, -0.01, -0.94], "Si62": [-2.13, -0.02, -1.12], "Si80": [-0.19, 1.97, 1.56], "Si79": [-0.22, -2.01, 1.55], "Si53": [-0.3, -0.02, -2.59], "Si65": [1.73, 1.99, 0.24], "Si64": [1.73, -2.0, 0.27], "Si89": [-0.17, -0.03, 2.76], "Si71": [-2.12, 1.93, 0.21], "Si70": [-2.13, -1.96, 0.21], "Si47": [3.47, -0.02, -2.38], "Si55": [1.69, 3.85, -1.16], "Si57": [1.7, -3.87, -1.1], "Si44": [-0.28, 1.89, -3.96], "Si43": [-0.27, -1.96, -3.93], "Si74": [3.65, 1.93, 1.6]}, "PBEsol's initial-state changes of the near atoms' lines, with no hole, eV": {"Si56 2p": -0.46, "Si62 2p": -0.33, "Si80 2p": -0.33, "Si79 2p": -0.33, "Si53 2p": -0.49, "Si65 2p": -0.45, "Si64 2p": -0.44, "Si89 2p": -0.26, "Si71 2p": -0.27, "Si70 2p": -0.27, "Si47 2p": -0.55, "Si55 2p": -0.24, "Si57 2p": -0.24, "Si44 2p": -0.28, "Si43 2p": -0.27, "Si74 2p": -0.25}}], "agreement_of_the_functionals_on_the_changes": {"margin": 0.1, "all methods": {"on_each_atom's_sign": {"agree": 2, "disagree": 0}, "on_each_pair's_order": {"agree": 0, "disagree": 0, "too_close_to_tell": 1}}, "r²SCAN against HSE06": {"on_each_atom's_sign": {"agree": 2, "disagree": 0}, "on_each_pair's_order": {"agree": 1, "disagree": 0}, "mean_difference": 0.015, "mean_absolute_difference_as_percent_of_the_mean_size": 2.7, "mean_absolute_difference_in_changes_between_atoms_as_percent_of_their_mean_size": 8.3}, "PBEsol against HSE06": {"on_each_atom's_sign": {"agree": 2, "disagree": 0}, "on_each_pair's_order": {"agree": 0, "disagree": 0, "too_close_to_tell": 1}, "mean_difference": 0.07, "mean_absolute_difference_as_percent_of_the_mean_size": 12.5, "mean_absolute_difference_in_changes_between_atoms_as_percent_of_their_mean_size": 33.3}}, "median minutes for one hole on 32 CPUs, with each functional starting from the last one's orbitals": {"PBEsol": 3.3, "r²SCAN": 4.4, "HSE06": 16.9}, "run_times": ["single points of the ground state in VASP, in PBEsol, then r²SCAN, then HSE06, 3 runs (236 to 237 atoms): 1,282 to 1,782 s each on 32 vCPUs (AMD EPYC).", "single points with a core hole in VASP, in PBEsol, then r²SCAN, then HSE06, 10 runs (236 to 237 atoms): 1,113 to 1,903 s each on 32 vCPUs (AMD EPYC, Intel Xeon)."]}